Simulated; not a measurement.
{"formula": "YCo2SiB", "space_group": "I4mm", "property": "optical response and colour of a metal", "method": {"name": "r²SCAN", "program": "dft", "known_error": "In our tests on 21 metals, its reflectance near 633 nm missed the measured one by 4 percentage points in the median, but by 19 to 28 in copper, TiN and AuAl₂, and in an earlier test by 38 in VN."}, "notes": ["The spectrum is that of independent particles, without local fields or spin–orbit coupling. The free electrons' damping isn't calculated, but taken as 0.1 eV. The transitions between bands are smeared by 0.1 eV, and their lifetimes, which would smooth peaks and dips, are left out.", "A reflectance is a flat surface's at normal incidence, and the colour is that of its mirror reflection in daylight. They and ε are means over polarisations. The film is free-standing and has that mean ε, and the sunlight is AM1.5G. The sphere is far smaller than the wavelength, and a value for a range is a mean over photon energy.", "The lowest plasmon is taken as the first energy at which ε₁ rises through zero with an ε₂ under 2, or under 5 if that zero is sharp. The strongest peak of energy loss can lie far higher. Over 8 eV ε₁ often grazes zero, so the plasmon can be many eV wide, and another zero could have counted. Its energy hasn't been tested against measurement.", "The remaining notes are on the crystal's structure and ground state.", "r²SCAN puts the magnetic metals Cr, Fe and Co too low in energy beside many of their compounds, so one that has been made can seem unstable, most of all where that element is among its competing phases."], "values": {"unscreened_plasma_energy_of_free_electrons_eV": 4.7, "least_unscreened_plasma_energy_over_polarisations_eV": 3.83, "polarisation_of_plasmon_and_onset": "along c", "lowest_plasmon_eV": 17.41, "interband_onset_eV": null, "reflectance_percent": {"450 nm": 42, "550 nm": 43, "633 nm": 52, "650 nm": 52}, "permittivity_at_633_nm": {"ε1": -0.04, "ε2": 17}, "interband_ε2": {"0.5 eV": 31, "0.75 eV": 22, "1 eV": 22, "1.25 eV": 22, "1.5 eV": 18, "2 eV": 17, "3 eV": 9.2, "5 eV": 6.6}, "plasmonic_quality_−ε1/ε2_at_633_nm": 0.0, "colour_CIELAB": {"L*": 73, "a*": 5, "b*": 4, "C*": 6}, "sunlight_absorbed_by_an_opaque_piece_percent": 45, "daylight_through_a_10_nm_film_percent": 32, "width_of_hyperbolic_range_eV": 0.0, "absorption_of_a_small_sphere_in_water_um2_per_um3": {"400 to 700 nm": 19, "700 to 1350 nm": 6.7}, "mean_interband_ε2_from_800_to_2500_nm": 22}, "structure": {"cell": {"a": 3.706, "c": 9.368}, "sites": [["Y", "2a", 0, 0, 0], ["Co", "4b", 0, 0.5, 0.2316], ["Si", "2a", 0, 0, 0.3635], ["B", "2a", 0, 0, 0.6315]], "relaxed_in": "r²SCAN", "starting_structure": "a calculated one from the Open Quantum Materials Database"}, "ground_state": {"method": "r²SCAN", "program": "dft", "energy_above_hull_meV_per_atom": 72, "magnetic_order": "none"}, "notes_on_the_results": {"notes": ["The free electrons' plasma energy is 4.70 eV (3.8 across c and 6.1 along c). The plasmon is given for light polarised along c, where the crystal conducts best. That polarisation's ε₁ first rises through zero at 2.16 eV, but with an ε₂ of 5.3 that is too damped to count as a plasmon. The lowest zero that is sharp, or has little loss, is the plasmon at 17.41 eV.", "Up to 8 eV, the mean ε₂ of the transitions between bands has local peaks of 33 at 0.4 eV, 12 at 3.7 eV and 8.6 at 6.0 eV. For light polarised along c, the ε₂ of the transitions between bands is already over 1 at 0.3 eV, the lowest energy that is looked at, so no onset is given. A clear window, in which it stays under 1 just above the plasmon, is looked for only where the plasmon lies under 5 eV.", "At 633 nm, by axis, ε is 1.5 + 22i across c and −3.1 + 7.4i along c. Depending on the polarisation, it reflects 54% across c and 49% along c, a contrast of 6 points by the unrounded values.", "Between 0.5 and 5 eV, a small sphere of it in water absorbs with its most prominent peak at 4.48 eV, where its cross-section for each volume is 56 μm² per μm³ and ε is −1.4 + 8.0i for the polarisation that absorbs most. The sphere's plasmon needs ε₁ near −3.5 and a small ε₂.", "From 0.70 eV to 2.01 eV, ε₁ is negative for one polarisation and positive for another, and that is the widest of several such stretches. But to count as hyperbolic it has to be larger in size than ε₂ in both, and no such range is 0.05 eV wide. Within that stretch it comes nearest at 0.96 eV, where ε is 8.2 + 29i across c and −35 + 14i along c."]}, "run_times": {"this_property": ["r²SCAN single point with independent-particle optics (5 atoms, 864 k-points, 64 bands, k·p interpolation between the k-points): 53 s on 4 vCPUs (AMD EPYC)."]}}